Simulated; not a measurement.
{"formula": "MnNiRh4Ga2", "space_group": "P4/mmm", "property": "orbital make-up of the electronic states", "method": {"name": "r²SCAN, with Löwdin's projections of the states", "program": "our DFT code", "known_error": "In our tests on 61 crystals, our DFT code and VASP agreed within 0.05 eV on a centre and 1 point on a share nine times in ten, but another choice of orbitals often changes a share by 10 to 60% of itself, and typically moves a centre by 0.1 eV, or by 0.3 for an early metal's d and 0.7 for a metal's p."}, "notes": ["Our DFT code projects the states on free atoms' orbitals, made orthogonal by Löwdin's method, and our own script averages over energy, so counts and shares are approximate.", "A shell's centre is the mean energy of the middle 80% of its filled states, over all its element's atoms, and its marks are the means around their 10% and 90% points. Its count includes its share of the bonds, so a formally empty shell has one too.", "Energies are from the Fermi level, and states are counted down to −12 eV, or −17 for Ga 4s and Ga 4p. A shell may have gaps between its marks, so its centre is a mean and needn't be a level. Weight in a distant band can pull a mark far out, and the centre too.", "Densities of states are of both spins, and are converged to about 5%, except beside narrow peaks and in dips. Those at the Fermi level are averaged over about 0.1 eV, so beside a steep edge they take in its tail.", "The rest of the states lies in shells that aren't named, such as most elements' outer s, or in no orbital, as between the atoms. Most metals' empty p shells aren't projected on, so their neighbours' counts and shares take in part of that weight.", "The remaining notes are on the crystal's structure and ground state.", "r²SCAN can give a metal moments that are too large, or that the real one lacks, and can choose the wrong order."], "values": {"filled_shells": {"Mn 3d": {"electrons_per_atom": 5.5, "centre_eV": -2.68, "lower_mark_eV": -4.7, "upper_mark_eV": -0.8}, "Ni 3d": {"electrons_per_atom": 8.6, "centre_eV": -2.6, "lower_mark_eV": -4.5, "upper_mark_eV": -1.1}, "Rh 4d": {"electrons_per_atom": 8.4, "centre_eV": -2.78, "lower_mark_eV": -5.0, "upper_mark_eV": -1.0}, "Ga 4s": {"electrons_per_atom": 1.2, "centre_eV": -7.38, "lower_mark_eV": -8.9, "upper_mark_eV": -2.2}, "Ga 4p": {"electrons_per_atom": 2.3, "centre_eV": -3.99, "lower_mark_eV": -6.1, "upper_mark_eV": -1.2}}, "states_at_the_fermi_level_per_eV_per_atom": 0.28, "mean_states_per_eV_per_atom_in_ranges_from_the_fermi_level": {"−1.5 to 0 eV": 0.9, "−0.3 to 0 eV": 0.2, "0 to 0.3 eV": 0.68, "0 to 1.5 eV": 0.43}, "shares_at_the_fermi_level_percent": {"Rh 4d": 43, "Ni 3d": 36, "Ga 4p": 8, "Mn 3d": 6, "Ga 4s": 1, "the rest": 5}, "states_at_the_fermi_level_per_eV_per_atom_of_its_element": {"Mn 3d": 0.14, "Ni 3d": 0.82, "Rh 4d": 0.24, "Ga 4s": 0.014, "Ga 4p": 0.092}}, "structure": {"cell": {"a": 4.226, "c": 5.973}, "sites": [["Mn", "1a", 0, 0, 0], ["Ni", "1d", 0.5, 0.5, 0.5], ["Rh", "4i", 0, 0.5, 0.2563], ["Ga", "1b", 0, 0, 0.5], ["Ga", "1c", 0.5, 0.5, 0]], "relaxed_in": "r²SCAN", "starting_structure": "a calculated one from the Open Quantum Materials Database"}, "ground_state": {"method": "r²SCAN", "program": "our DFT code", "energy_above_hull_meV_per_atom": 0, "magnetic_order": "ferromagnetic"}, "notes_on_the_results": {"notes": ["Within 1.5 eV of the Fermi level the density of states, per eV and atom and averaged over about 0.1 eV, is highest (1.68) at the lower end of that range. Within 1.5 eV of the Fermi level it is lowest (0.18) at −0.15 eV."]}, "run_times": {"this_property": ["Our DFT code, r²SCAN single point with density of states (8 atoms, 486 k-points, 2,816-point k-mesh for the density of states, spin-polarised): 32 s on 16 vCPUs (AMD EPYC)."]}}